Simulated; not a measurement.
{"formula": "Y3Ni4Ge2Si2", "space_group": "Immm", "property": "electric field gradients and quadrupole couplings", "method": {"name": "r²SCAN", "program": "our DFT code", "known_error": "In our tests on 74 crystals, 83 quadrupole couplings of various elements lay typically 10% from the measured ones, and within 25% four times in five, though small ones can be far off."}, "notes": ["The gradients are for atoms at rest. Vzz is the tensor's principal value of largest size. A coupling is the size of eQVzz/h, for the isotope's tabulated quadrupole moment Q (Stone, IAEA, INDC(NDS)-0833, 2021). A site's number counts its element's sites in the structure's order.", "The gradient at Ni is less sure than the known error says. In our repeats of gradients over 0.3 × 10²¹ V/m² that passed our other checks, our DFT code's and VASP's sizes differed by over a quarter at 17 of 48 sites of Ni and 12 of 44 of Ir, against 4% of all others."], "caution": "Some of these results are doubtful; see the notes after them.", "values": {"sites": {"Y1": {"Vzz_1e21_V_per_m2": -4.1, "asymmetry": 0.11}, "Y2": {"Vzz_1e21_V_per_m2": 3.63, "asymmetry": 0.7}, "Ni": {"Vzz_1e21_V_per_m2": -2.75, "asymmetry": 0.38, "isotope": "61Ni", "quadrupole_coupling_size_MHz": 10.8, "highest_NQR_line_MHz": 5.5}, "Ge": {"Vzz_1e21_V_per_m2": 9.51, "asymmetry": 0.94, "Vzz_axis": "along b (towards a neighbouring Ge)", "isotope": "73Ge", "quadrupole_coupling_size_MHz": 45.1, "highest_NQR_line_MHz": 6.95}, "Si": {"Vzz_1e21_V_per_m2": -1.77, "asymmetry": 0.78}}}, "structure": {"cell": {"a": 4.006, "b": 6.61, "c": 13.486}, "sites": [["Y", "2a", 0, 0, 0], ["Y", "4j", 0.5, 0, 0.3706], ["Ni", "8l", 0, 0.3048, 0.3162], ["Ge", "4h", 0, 0.1941, 0.5], ["Si", "4i", 0, 0, 0.2178]], "relaxed_in": "r²SCAN", "starting_structure": "a calculated one from the Open Quantum Materials Database"}, "ground_state": {"method": "r²SCAN", "program": "our DFT code", "energy_above_hull_meV_per_atom": 47, "magnetic_order": "none"}, "notes_on_the_results": {"notes": ["By Löwdin's projections, Ge's p orbital along the axis of Vzz holds 0.91 electrons, and the two across it 1.14 each on average. These counts move charge from anions to cations, so they compare only between sites with like neighbours, and to about 0.03 electron. In our tests such counts followed large changes of a gradient, but not always those of about 10%.", "At Y1, Y2, Ni and Si, a coarser mesh of k-points may change the gradient by up to a quarter, or by 0.04 × 10²¹ V/m² where it is small.", "Where the asymmetry is near 1, Vzz's sign and axis say little."]}, "run_times": {"this_property": ["Our DFT code, r²SCAN single point with electric field gradients (11 atoms, 1,080 k-points): 15 s on 16 vCPUs (AMD EPYC).", "Our DFT code, r²SCAN single point with electric field gradients (11 atoms, 480 k-points): 32 s on 4 vCPUs (AMD EPYC).", "Our DFT code, r²SCAN single point (11 atoms, 480 k-points): 45 s on 4 vCPUs (AMD EPYC).", "Together these used 9.1 vCPU-minutes."]}}